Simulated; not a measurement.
{"formula": "K2Cu4Am4S9", "space_group": "C2/m", "property": "orbital make-up of the electronic states", "method": {"name": "r²SCAN, with Löwdin's projections of the states", "program": "our DFT code", "known_error": "In our tests on 61 crystals, our DFT code and VASP agreed within 0.05 eV on a centre and 1 point on a share nine times in ten, but another choice of orbitals often changes a share by 10 to 60% of itself, and typically moves a centre by 0.1 eV, or by 0.3 for an early metal's d and 0.7 for a metal's p."}, "notes": ["Our DFT code projects the states on free atoms' orbitals, made orthogonal by Löwdin's method, and our own script averages over energy, so counts and shares are approximate.", "A shell's centre is the mean energy of the middle 80% of its filled states, over all its element's atoms, and its marks are the means around their 10% and 90% points. Its count includes its share of the bonds, so a formally empty shell has one too.", "Energies are from the Fermi level, and states are counted down to −12 eV, or −17 for K 3p, Am 6d and S 3p. A shell may have gaps between its marks, so its centre is a mean and needn't be a level. Weight in a distant band can pull a mark far out, and the centre too.", "In reality the 5f states of Am are much changed by spin–orbit coupling and by correlation, which are left out, so their figures are only a rough guide.", "Densities of states are of both spins, and are converged to about 5%, except beside narrow peaks and in dips. Those at the Fermi level are averaged over about 0.1 eV, so beside a steep edge they take in its tail.", "The empty d shell of K isn't projected on, though those of Ca, Sr and Ba are. So the other atoms' figures take in part of that weight, and can read up to about a fifth higher than they would beside one of those three.", "The rest of the states lies in shells that aren't named, such as most elements' outer s, or in no orbital, as between the atoms. Most metals' empty p shells aren't projected on, so their neighbours' counts and shares take in part of that weight.", "The d shell of Am is wide enough to take in part of the neighbours' states, so its weight in the filled states and at the Fermi level can be too high.", "The remaining notes are on the crystal's structure and ground state.", "Nearly all the compounds of Am from which the hull is built are copies of like elements' compounds, so a missing competing phase is likelier than usual.", "A partly filled 5f shell has several states in r²SCAN, and a calculation can end in one that is up to 0.1 eV per atom above the lowest, with another gap and another ranking of the magnetic orders. In our tests against measurement, r²SCAN bound trivalent americium too weakly, by about 0.8 eV for each Am atom, and tetravalent by 0.4. So it can make americium divalent where it really isn't.", "The ground state's moments on americium are the spins alone, without the orbital moments that spin–orbit coupling brings. In trivalent americium, the usual kind, the orbital moment cancels the spin, so americium may really have no moment.", "r²SCAN puts the filled 5f levels of americium too high and the empty ones too low, which can close a gap, and then makes its magnetic order unreliable.", "r²SCAN can give a metal moments that are too large, or that the real one lacks, and can choose the wrong order."], "caution": "The crystal's structure or ground state is in some doubt; see the notes after the results.", "values": {"filled_shells": {"K 3p": {"electrons_per_atom": 6.0, "centre_eV": -14.08, "lower_mark_eV": -14.2, "upper_mark_eV": -13.7}, "Cu 3d": {"electrons_per_atom": 9.7, "centre_eV": -2.33, "lower_mark_eV": -4.0, "upper_mark_eV": -1.2}, "Am 6d": {"electrons_per_atom": 2.1, "centre_eV": null, "lower_mark_eV": null, "upper_mark_eV": -1.5}, "Am 5f": {"electrons_per_atom": 6.5, "centre_eV": -0.75, "lower_mark_eV": -1.8, "upper_mark_eV": -0.3}, "S 3p": {"electrons_per_atom": 4.7, "centre_eV": -3.32, "lower_mark_eV": -5.0, "upper_mark_eV": -1.3}}, "states_at_the_fermi_level_per_eV_per_atom": 0.46, "mean_states_per_eV_per_atom_in_ranges_from_the_fermi_level": {"−1.5 to 0 eV": 1.28, "−0.3 to 0 eV": 0.62, "0 to 0.3 eV": 0.47, "0 to 1.5 eV": 0.14}, "shares_at_the_fermi_level_percent": {"Am 5f": 62, "S 3p": 23, "Cu 3d": 8, "Am 6d": 3, "the rest": 3}, "states_at_the_fermi_level_per_eV_per_atom_of_its_element": {"Cu 3d": 0.18, "Am 6d": 0.061, "Am 5f": 1.34, "S 3p": 0.23}}, "structure": {"cell": {"a": 13.894, "b": 4.001, "c": 16.136, "beta": 110.41}, "sites": [["K", "4i", 0.0243, 0, 0.7734], ["Cu", "4i", 0.2492, 0, 0.2281], ["Cu", "4i", 0.4339, 0, 0.5406], ["Am", "4i", 0.235, 0, 0.6045], ["Am", "4i", 0.3456, 0, 0.9498], ["S", "2a", 0, 0, 0], ["S", "4i", 0.133, 0, 0.4254], ["S", "4i", 0.3029, 0, 0.1072], ["S", "4i", 0.3417, 0, 0.779], ["S", "4i", 0.391, 0, 0.3752]], "relaxed_in": "r²SCAN", "starting_structure": "a guess, made by putting other elements into another crystal's structure, with its cell estimated from like compounds, by learned potentials and a fit to DFT's volumes"}, "ground_state": {"method": "r²SCAN", "program": "our DFT code", "energy_above_hull_meV_per_atom": 8, "magnetic_order": "ferromagnetic"}, "notes_on_the_results": {"notes": ["Part of Am 6d lies far down, among the s bands, which pull its lower mark down to −13.1 eV, and can pull its centre too, which comes out at −5.10 eV, so neither is given as a value.", "Within 1.5 eV of the Fermi level the density of states, per eV and atom and averaged over about 0.1 eV, is highest (2.64) at −0.65 eV. It stays above half of that from −0.97 to −0.48 eV. Unaveraged, it is under 0.002, as in a gap or a very light band, from about +0.77 to +1.17 eV.", "The remaining notes are on the crystal's structure and ground state.", "Spin–orbit coupling takes the ground state's density of states at the Fermi level from 0.46 to 0.69 per eV per atom. So large a change may come from a sharp peak, and is then unreliable."]}, "run_times": {"this_property": ["Our DFT code, r²SCAN single point with density of states (19 atoms, 9×9×9 k-mesh, 17×17×17 k-mesh for the density of states, spin-polarised): 24 min on 16 vCPUs (Intel Xeon)."]}}